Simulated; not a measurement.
{"formula": "BiMg2FeO6", "space_group": "R3", "property": "phonon spectrum", "method": {"name": "harmonic phonons by finite displacements in r²SCAN+U", "program": "The DFT code for the forces and phonopy 4.13 for the interpolation, with our own scripts for the force constants and sums", "known_error": "In our tests of r²SCAN on magnetic insulators, mostly with a U, the highest optical frequency at Γ, without any longitudinal shift, was typically 1% from the measured one and at worst 35% (17 crystals), and the entropy, which lacks the spins' part, up to 22% too low (4)."}, "notes": ["The force constants are from frozen waves at 8 distinct wavevectors, on a superlattice that is at least 10 Å across.", "Its magnetic state has less symmetry than its space group, as has any distortion that comes with it, which can split modes, and where it makes two kinds of one named point, the softer is listed.", "The LO–TO splitting is from Born charges and ε∞ found by perturbation theory with PBEsol+U, on the crystal as relaxed in PBEsol+U, with a U of 3.5 eV on Fe, so the longitudinal modes and the highest frequency are less sure than the rest.", "The optical frequencies at Γ are without the shift of the longitudinal modes.", "The sums over the modes are given whether or not the crystal survives to each temperature, and leave out anharmonicity, thermal expansion and the spins' part.", "An instability between the calculated wavevectors could be missed, as could a weak one to a uniform strain.", "The Debye temperature is that of a Debye spectrum with the same mean frequency, and can lie far from the usual one, which rests on the sound waves.", "The dispersion's lines are in the reciprocal axes of the conventional cell, and run from Γ up to the wave that doubles the primitive cell. A point with * is interpolated, which is least sure for the lowest branches, and can make a real mode imaginary. At ζ = 0 the longitudinal modes have their shift for that direction. The moments make some equivalent directions unlike. Each line is only one of those, and its indices don't say which.", "Wavevectors q are in the reciprocal axes of the conventional cell.", "The vibrations are calculated without spin–orbit coupling, which can shift them with such heavy atoms.", "The remaining notes are on the crystal's structure and ground state.", "In our tests on oxides, the gap in r²SCAN with a U missed measured ones by 0.5 eV on average, and was about as often too wide as too narrow.", "r²SCAN+U can choose the wrong magnetic order, or give one to a crystal that really has none."], "structure": {"cell": {"a": 5.235, "c": 14.054}, "sites": [["Bi", "3a", 0, 0, 0], ["Mg", "3a", 0, 0, 0.2082], ["Mg", "3a", 0, 0, 0.7088], ["Fe", "3a", 0, 0, 0.4973], ["O", "9b", 0.0091, 0.6986, 0.1042], ["O", "9b", 0.0391, 0.3707, 0.2687]], "relaxed_in": "r²SCAN+U (U = 2.5 eV on Fe)", "starting_structure": "a calculated one from the Alexandria database"}, "values": {"has_imaginary_modes": false, "highest_frequency_cm-1": 657, "optical_frequencies_at_gamma_cm-1": [186, 209, 209, 238, 272, 273, 281, 281, 309, 310, 310, 355, 355, 364, 397, 416, 416, 447, 447, 452, 497, 498, 504, 525, 595, 595, 623], "highest_longitudinal_frequency_at_gamma_cm-1": 635, "frequencies_at_zone_boundary_cm-1": {"q = (0, 1/2, 1)": [100, 106, 124, 172, 182, 210, 242, 259, 272, 286, 287, 296, 322, 327, 350, 363, 383, 398, 404, 437, 442, 469, 480, 488, 523, 537, 549, 591, 620, 657], "q = (1/2, 0, 1/2)": [101, 110, 124, 163, 174, 197, 253, 262, 282, 284, 305, 317, 322, 326, 333, 347, 366, 396, 420, 421, 447, 458, 474, 479, 513, 537, 564, 597, 632, 645], "q = (0, 0, 3/2)": [101, 101, 132, 165, 165, 202, 264, 278, 279, 300, 301, 302, 329, 329, 353, 353, 380, 394, 418, 418, 432, 433, 499, 504, 523, 524, 580, 580, 623, 647]}, "dispersion_cm-1": {"(ζ, 0, 0)": {"ζ = 0": [0, 0, 0, 186, 209, 214, 238, 272, 277, 281, 296, 309, 310, 312, 355, 364, 367, 397, 416, 424, 447, 452, 494, 497, 503, 525, 567, 595, 623, 634], "ζ = 3/4*": [94, 99, 124, 177, 184, 194, 252, 268, 280, 283, 299, 313, 324, 330, 347, 351, 371, 391, 419, 434, 442, 460, 477, 493, 511, 533, 565, 590, 626, 647], "ζ = 3/2": [100, 106, 124, 172, 182, 210, 242, 259, 272, 286, 287, 296, 322, 327, 350, 363, 383, 398, 404, 437, 442, 469, 480, 488, 523, 537, 549, 591, 620, 657]}, "(ζ, ζ, 0)": {"ζ = 0": [0, 0, 0, 186, 209, 214, 238, 272, 277, 281, 296, 309, 310, 312, 355, 364, 367, 397, 416, 424, 447, 452, 494, 497, 503, 525, 567, 595, 623, 634], "ζ = 1/3*": [101, 113, 119, 167, 183, 190, 246, 265, 270, 291, 299, 308, 320, 336, 345, 358, 368, 394, 414, 421, 449, 459, 474, 485, 524, 534, 558, 597, 627, 651], "ζ = 1/2": [100, 106, 124, 172, 182, 210, 242, 259, 272, 286, 287, 296, 322, 327, 350, 363, 383, 398, 404, 437, 442, 469, 480, 488, 523, 537, 549, 591, 620, 657]}, "(0, 0, ζ)": {"ζ = 0": [0, 0, 0, 186, 209, 209, 270, 272, 273, 281, 281, 310, 310, 355, 355, 363, 367, 398, 416, 416, 447, 447, 476, 497, 498, 508, 595, 595, 620, 623], "ζ = 3/4*": [66, 67, 104, 187, 188, 188, 261, 263, 283, 290, 295, 315, 322, 335, 355, 358, 371, 402, 411, 421, 442, 443, 485, 500, 507, 516, 585, 592, 619, 637], "ζ = 3/2": [101, 101, 132, 165, 165, 202, 264, 278, 279, 300, 301, 302, 329, 329, 353, 353, 380, 394, 418, 418, 432, 433, 499, 504, 523, 524, 580, 580, 623, 647]}}, "density_of_states": {"bin_width_cm-1": 40, "percent_of_modes": [0, 1, 6, 3, 9, 1, 10, 12, 11, 8, 7, 9, 6, 6, 5, 4, 3]}, "mean_frequency_cm-1": 362, "mean_frequency_by_element_cm-1": {"Bi": 158, "Mg": 328, "Fe": 238, "O": 428}, "debye_temperature_of_the_mean_frequency_K": 694, "widest_gap_cm-1": 31, "branch_groups": [{"branches": 3, "range_cm-1": [0, 132], "kinetic_energy_percent": {"Bi": 75, "O": 12}}, {"branches": 3, "range_cm-1": [163, 214], "kinetic_energy_percent": {"Fe": 55, "O": 19, "Mg": 18}}, {"branches": 22, "range_cm-1": [238, 598], "kinetic_energy_percent": {"O": 69, "Mg": 24}}, {"branches": 2, "range_cm-1": [618, 657], "kinetic_energy_percent": {"O": 92}}], "zero_point_energy_meV_per_atom": 67.3, "vibrational_free_energy_meV_per_atom": {"50 K": 67, "100 K": 66, "200 K": 59, "298 K": 45, "600 K": -34, "1000 K": -195}, "vibrational_entropy_J_per_K_mol_atoms": {"50 K": 0.7, "100 K": 3.2, "200 K": 10.4, "298 K": 17.2, "600 K": 32.3, "1000 K": 44.4}, "isochoric_heat_capacity_J_per_K_mol_atoms": {"50 K": 1.8, "100 K": 6.3, "200 K": 14.7, "298 K": 19.1, "600 K": 23.2, "1000 K": 24.3}, "isochoric_specific_heat_at_298_K_J_per_g_K": 0.467, "mean_on_site_force_constant_N_per_m": {"Bi": 465, "Mg": 168, "Fe": 219, "O": 189}, "rms_displacement_along_one_axis_at_298_K_Å": {"Bi": 0.055, "Mg": 0.072, "Fe": 0.064, "O": 0.072}, "rms_displacement_along_one_axis_at_0_K_Å": {"Bi": 0.026, "Mg": 0.049, "Fe": 0.039, "O": 0.053}, "rms_displacement_by_axis_at_298_K_Å": {"Bi": {"c": 0.057, "perpendicular to c": 0.055}, "Mg": {"c": 0.075, "perpendicular to c": 0.07}, "Fe": {"c": 0.066, "perpendicular to c": 0.063}, "O": {"c": 0.076, "perpendicular to c": 0.071}}}, "ground_state": {"method": "r²SCAN+U", "program": "dft", "energy_above_hull_meV_per_atom": 21, "magnetic_order": "antiferromagnetic"}, "notes_on_the_results": {"notes": ["The zone's boundary is listed only where a wave doubles the cell. The softest mode there has 78% of its kinetic energy on Bi and 11% on O. Bi moves furthest.", "The forces are those of its calculated antiferromagnetic order at 0 K."]}, "run_times": {"this_property": ["r²SCAN+U single point, 280 runs (spin-polarised): from 14 s (20 atoms, 108 k-points) to 60 s (40 atoms, 54 k-points) on 16 vCPUs, summing to 2.4 h.", "PBEsol+U single point (20 atoms, 48 k-points, spin-polarised): 20 s on 4 vCPUs (Intel Xeon 6975P-C).", "PBEsol+U relaxation (20 atoms, 48 k-points, spin-polarised, 6 steps): 17 s on 16 vCPUs (AMD EPYC).", "PBEsol+U single point (20 atoms, 168 k-points, spin-polarised): 33 s on 16 vCPUs (AMD EPYC).", "PBEsol+U single point with band energies, 2 runs (20 atoms, 168 k-points, spin-polarised): 31 s (bands at 29 k-points) and 49 s (bands at 154 k-points) on 16 vCPUs (AMD EPYC).", "PBEsol+U DFPT permittivity and Born charges with their ground state (20 atoms, 96 k-points, further k-points of its own for the field's response, spin-polarised): 2.4 min on 16 vCPUs (AMD EPYC).", "phonopy, phonon spectrum and thermal properties from given force constants (10 atoms): 5 s on 4 vCPUs (Intel Xeon).", "phonopy, phonon density of states from given force constants (10 atoms): 3 s on 4 vCPUs (Intel Xeon).", "phonopy, phonon dispersion from given force constants (10 atoms): 1 s on 4 vCPUs (Intel Xeon).", "Together these used 40 vCPU-hours."]}}